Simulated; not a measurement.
{"formula": "MoS2", "space_group": "P6_3/mmc", "property": "point defect", "of": {"defect": "interstitial Mg"}, "method": {"name": "r²SCAN+rVV10 supercell at one k-point, searched from several starting structures in PBEsol, corrected for its size, and set against HSE06's band edges, with the energies of the states that are stable or nearly so from a larger supercell of 114 atoms", "program": "VASP 6.6.1, with our DFT code for the band edges and the permittivity, and pydefect 0.10.1 for the correction", "known_error": "This sort of defect wasn't checked systematically, but donors' levels deeper than 0.1 eV were 0.4 eV from measured ones on average, and anion vacancies' 0.6 eV; formation energies were 0.5 eV off for Schottky and Frenkel pairs, nearly all in halides, and a like calculation of neutral oxygen vacancies was 0.8 eV off; those tests had no larger supercell."}, "notes": ["Charges from +2 to 0 were calculated, in a supercell of 54 atoms whose images lie 9.5 Å apart. There, at one mean-value k-point, away from Γ, VASP relaxed nine defect structures with PBEsol, and then, with r²SCAN+rVV10, the best at each charge that the defect held. A relaxation stops, often at its first step in the second functional, once it is predicted to gain under 4 meV more in the first or 8 meV in the second, and that gain is counted. One that runs out of steps may have up to 50 meV left. The size correction (after Kumagai and Oba) uses a static permittivity of 5.8 to 14.8 by axis."], "caution": "Some of these results are doubtful; see the notes after them.", "values": {"host_band_gap_eV": 1.47, "stable_charges": [2, 1, 0], "further_charges_may_be_stable": true, "transition_levels": [{"charges": "+2/+1", "above_valence_band_eV": 1.17, "below_conduction_band_eV": 0.3}, {"charges": "+1/0", "above_valence_band_eV": 1.38, "below_conduction_band_eV": 0.09, "kind": "probably a shallow donor"}], "formation_energy_with_fermi_level_at_valence_band_top_eV": {"+2": 0.23, "+1": 1.4, "0": 2.78}, "formation_energy_with_fermi_level_in_mid_gap_eV": 1.71, "growth_for_these_energies": {"favours_the_defect": "most", "chemical_potentials_from_elements_at_0_K_eV": {"Mg": -1.94}, "in_equilibrium_with": ["solid MgS from the Materials Project", "solid MgMo₃S₄ from the Materials Project"]}, "unpaired_electrons": {"+2": 0, "+1": 1, "0": 0}}, "structure": {"cell": {"a": 3.173, "c": 12.435}, "sites": [["Mo", "2c", "1/3", "2/3", 0.25], ["S", "4f", "1/3", "2/3", 0.6249]], "relaxed_in": "r²SCAN+rVV10", "starting_structure": "a measured one from the Crystallography Open Database"}, "ground_state": {"method": "r²SCAN+rVV10", "program": "our DFT code", "energy_above_hull_meV_per_atom": 0, "magnetic_order": "none"}, "notes_on_the_results": {"notes": ["Aligned by the mean electrostatic potential, HSE06's valence-band top lies 0.28 eV below r²SCAN+rVV10's, and its conduction-band bottom 0.18 eV above r²SCAN+rVV10's, whose gap is 1.02 eV with the supercell's settings. Unless it is said below, a deep level stays put while those edges move, so its depth changes by that edge's shift.", "With r²SCAN+rVV10, VASP also relaxed the states that are stable or nearly so in a larger supercell, of 114 atoms whose images lie 13.8 Å apart, and corrected them likewise. That changed their energies by +0.26 eV at +2, +0.02 eV at +1 and −0.09 eV at 0. The results include those changes, while the structures, the relaxation that follows a capture and any other state's energy are the first cell's. Counting from the valence-band top, the first cell alone gave (+2/0) not settled. A still larger cell might move (+2/+1) and the formation energy by up to as much again, either way.", "At a charge of +1 and 0 the electron has a wide orbital made of the band's own states, so that electron's energy is counted from the conduction-band bottom, and moves with it from r²SCAN to HSE06.", "At a charge of +2, it has 6 S at 2.49 Å. At a charge of +1, with one unpaired electron, it has 6 S at 2.48 Å. At a charge of 0, it has 6 S at 2.47 Å.", "From its element at 0 K, whatever else that would form, it costs 1.94 eV less.", "The following capture's numbers are only for information, and aren't settled, since a carrier has a wide orbital, which so small a cell confines. At a charge of +1 the defect can capture a hole from the valence-band top, which frees 1.17 eV. The atoms then move, by 0.6 amu^½ Å in mass-weighted distance, and give 0.02 eV to phonons, so the emission peaks at 1.15 eV. They relax too little within the cell for the phonons' energy to be told from noise, but by a classical estimate the band is 0.08 eV wide at half its height at 300 K. As it came, that energy is 28 meV, for a Huang–Rhys factor of 0.8, which is only for information. The two states' parabolas cross 14.7 eV up, which is the classical barrier to capture without light. Any error in HSE06's gap passes into these energies.", "No run was made at a negative charge, since the search stops where PBEsol shows no level of the defect's own for more electrons, so such a state isn't ruled out.", "The level (+1/0) is probably shallow, since nearly all of its depth is the correction for the cell's size. The charge +1 is stable by only 0.10 eV, which is within this method's error, so it may not be stable at all. Only its likeliest places were calculated, so a lower one may have been missed. Only the nearest neighbours are listed, so longer bonds may be left out.", "The functionals r²SCAN+rVV10, HSE06 and DD-RSH-CAM agree that this defect can turn positive (a donor level), and that it is stable at a charge of +2, +1 and 0. A level counts here however deep it is, and needn't dope the crystal. Further charges may be stable in each. No level has a value in two of them. These results aren't independent: each hybrid starts from r²SCAN+rVV10's structures and spins and tries no other charge, and r²SCAN+rVV10 takes HSE06's band edges.", "Across a series of dopants between the atoms in this crystal, r²SCAN+rVV10 and HSE06 mostly agree on the trend of the levels that both give as values. Among 18 dopants, 64 pairs of those levels have the same charges and lie at least 5% of the gap apart in some functional, and both put 55 of these pairs in the same order. That leaves out any level that one of them doesn't settle, on which they may agree less. On whether a dopant can turn positive, negative, both or neither anywhere in the gap, they agree for 22 of the 23 whose stable charges both give. DD-RSH-CAM has too few of those levels to be compared.", "The remaining notes are on the crystal's structure and ground state.", "At its size, the gap in r²SCAN+rVV10 is typically 20 to 40% too narrow, by our tests, and can be under half the real one."]}, "run_times": {"this_property": ["Our DFT code, r²SCAN single point, 2 runs (6 atoms): 4 s (98 k-points) and 9 s (432 k-points) on 4 vCPUs (Intel Xeon).", "Our DFT code, r²SCAN single point with band energies, 4 runs (6 atoms): from 7 s (98 k-points, bands at 8 k-points) to 11 s (98 k-points, bands at 79 k-points) on 4 vCPUs (Intel Xeon), summing to 34 s.", "Our DFT code, HSE06 single point with band energies (6 atoms, 243 k-points, bands at 4 k-points): 47 s on 16 vCPUs (Intel Xeon).", "Our DFT code, r²SCAN DFPT Γ-point phonons, permittivity and Born charges with their ground state (6 atoms, 243 k-points, further k-points of its own for the field's response): 12 s on 16 vCPUs (Intel Xeon).", "pydefect, finite-size charge corrections, 11 runs: 2 s each on 4 vCPUs (AMD EPYC), summing to 22 s.", "Its runs, timed or not, include those on the perfect crystal, and any on an element, but not those behind its hull of competing phases."]}}